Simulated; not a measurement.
{"title": "SiHCl₃(g) → SiCl₃* + H*, at two bonded surface atoms (bare Si and bare C) on otherwise H-covered 4H-SiC(11-20)", "sort": "dissociative adsorption", "process": "epitaxy on 4H-SiC from the vapour, or its doping, pretreatment or contamination", "equation": "SiHCl₃(g) → SiCl₃* + H*", "surface": "H-covered 4H-SiC(11-20): the unreconstructed a-plane. Each dangling bond bears H, except at the reacting site. The site is two bonded surface atoms (Si and C), which are bare. What it costs to uncover a site isn't counted. In the equation, * marks a group on the surface.", "molecules": ["trichlorosilane"], "series": [{"series": "dissociative adsorption, as the face changes (reaction: SiHCl₃(g) → SiCl₃* + H*; crystal: 4H-SiC; cover of the other sites: H)", "what_changes": "the face", "here": "(11-20), at two bonded surface atoms (bare Si and bare C)"}, {"series": "dissociative adsorption, as the reaction changes (crystal: 4H-SiC; face: (11-20); cover of the other sites: H; at two bonded surface atoms (bare Si and bare C))", "what_changes": "the reaction", "here": "SiHCl₃(g) → SiCl₃* + H*"}], "method": {"slab": "The slab has 5 atomic layers, and was built at the bulk's r²SCAN+rVV10 lattice constants. Its lowest layer is held, as is the underside's ending of H. The top's reconstruction and cover were chosen, and weren't tested against others. For this record DFT relaxed all but the 32 held atoms of the slab's 110 (Si₄₀C₄₀H₃₀), in a periodic cell of 10.65 by 10.07 Å at 90° (1.07 nm²) that is 25 Å high.", "dft": "Plane-wave PAW DFT in our DFT code, with a cutoff of 510 eV (around which the plane waves fade out), a 2×2 mesh of k-points shifted from Γ by 0.5 and 0.5 of a step, Gaussian smearing of 0.02 eV and a dipole correction. Each gas is one molecule in a box, at the same cutoff. Structures were converged on r²SCAN+rVV10's own forces, to 0.03 eV/Å unless a doubt says otherwise, by our optimiser, in which a learned potential only chooses the next point. Each energy is then a single point with a search for lower electronic states, magnetic ones included. The values in HSE06-D3(BJ), rev-vdW-DF2, RPBE and ωB97M-V are such single points on r²SCAN+rVV10's structures, and not those methods' own minima or saddles. RPBE has no dispersion term, so can put a state that dispersion binds, as it does a large adsorbed molecule, far too high.", "search": "Paths were searched with the potential PET-MAD (PET-MAD-S 1.6, learned from r²SCAN without spin), with D3(BJ) added. From 2 choices of reacting atoms it relaxed 283 poses with the bonds half made, tried to climb from 2 of them to saddles, and drove the bonds from 78 other starts, and found 9 paths, repeats included. The choices were of these sorts: SiCl₃ goes to the Si atom and H to the C atom; SiCl₃ goes to the C atom and H to the Si atom. One of the lowest paths was then tried in DFT. A path, or another reaction altogether, may exist.", "zero_point_terms": "They are harmonic, from the vibrations of 16 atoms at and around the reacting bonds, with all the others held. Each is for r²SCAN+rVV10's own states, and needn't suit a method whose value is between others.", "warnings": "The optimiser's points go through the program's interface for dynamics, which can warn of a trajectory's energy whenever the search jumps to an unrelated structure. A real change of electronic state at a given structure shows against its single point, and is then listed as a doubt."}, "known_errors": ["This sort of step missed our check against measurements. Against 3 measured activation energies of hydrides' and HCl's sticking on Si(001) and Ge(001), with zero-point terms added and the lowest of our mechanisms for each, r²SCAN+rVV10 was off by 0.33 eV on average (98% of their mean size), and too low in each. On the same structures the error was 0.26 eV (77%) in HSE06-D3(BJ), 0.21 eV (62%) in rev-vdW-DF2, 0.19 eV (57%) in RPBE. An apparent activation energy of sticking is only a rough measure of the saddle's energy from the gas.", "In 94 random steps of this kind, a second search with two to four times the tries found a path more than 0.1 eV lower, or one with no barrier, in 6, where barriers averaged 1.0 eV. Six slower ones hadn't ended, and neither search can find a mechanism that wasn't among its routes.", "On our structures, mostly of non-metals, VASP's single points repeated 133 of r²SCAN+rVV10's barriers to 0.008 eV on average (1% of their mean size), and 159 reaction energies to 0.012 eV (1%). A finer k-mesh moved such values by under 0.01 eV on average (under 1%), and by 0.17 eV at most.", "Energies are electronic ones, extrapolated to no smearing, with no zero-point, thermal or entropy terms and no spin–orbit coupling. They hold for this slab and coverage, and the slab's size wasn't varied for this case."], "reacting_bonds": {"where_the_product's_search_began": "SiCl₃ goes to the Si atom and H to the C atom", "bonds_to_form": ["Si111–Si9", "H115–C8"], "bonds_to_break": ["Si111–H115"]}, "outcome": "No path for this step was found, so the barrier is unknown. One search ended thus: “A fragment took another site first.” The product is the lowest that a separate search with the potential found, relaxed by DFT.", "values": [{"quantity": "barrier", "definition": "No path was found.", "eV": null}, {"quantity": "adsorption energy", "definition": "The energy of the adsorbed complex less that of the reactants apart. It's negative where the gas binds, before it reacts. Only places near the reacting sites were searched.", "eV": {"r²SCAN+rVV10": -0.51, "HSE06-D3(BJ)": -0.7, "rev-vdW-DF2": -0.49, "RPBE": 0.24, "ωB97M-V": -0.64}, "agreement": "The slab's 4 methods with dispersion agree on the sign, and span 0.21 eV, or 41% of r²SCAN+rVV10's value. RPBE, without dispersion, has the opposite sign to r²SCAN+rVV10.", "zero_point_term_to_add_eV": {"r²SCAN+rVV10": 0.01}}, {"quantity": "reaction energy", "definition": "The energy of the surface after the step less that of the reactants apart. It's negative where the step releases energy.", "eV": {"r²SCAN+rVV10": -2.94, "HSE06-D3(BJ)": -3.27, "rev-vdW-DF2": -2.84, "RPBE": -1.84, "ωB97M-V": -3.07}, "agreement": "The slab's 4 methods with dispersion agree on the sign, and span 0.43 eV, or 15% of r²SCAN+rVV10's value. RPBE, without dispersion, has the same sign as r²SCAN+rVV10.", "zero_point_term_to_add_eV": {"r²SCAN+rVV10": 0.11}}], "states": {"about": "All of these are r²SCAN+rVV10's, unless a key names another method. An atom's number is its place in the cell, and a bonded neighbour is any atom within about 1.3 times the sum of the covalent radii, which at a saddle can be a mere contact. Energies count from the surface before the step, with any arriving gas far away. Stiff vibrations are the harmonic ones above 1300 cm⁻¹, of the atoms around the reacting bonds alone. A slab's gap and edges are those of the whole thin slab at its k-points, surface states and underside included, so they aren't the material's own. Those points omit Γ, so they can overstate even the slab's gap, and serve only to compare states. Where a molecule has no bound empty level, its LUMO is a state of its box. The dipole is the whole cell's, and is positive where its positive end is on top.", "in_order": [{"state": "the surface before the step", "is": "a minimum", "stiff_vibrations_per_cm": [2137, 2199, 3047], "bonded_neighbours_Å": {"C8": "Si9 1.73, Si6 1.82, Si26 1.84", "Si9": "C8 1.73, C11 1.83, C23 1.83"}, "bader_charges_e": {"C8": -2.76, "Si9": 2.71}, "gap_eV": {"r²SCAN+rVV10": 2.04, "HSE06-D3(BJ)": 2.71}, "band_edges_from_the_vacuum_eV": {"r²SCAN+rVV10": {"highest_filled": -5.06, "lowest_empty": -3.02}, "HSE06-D3(BJ)": {"highest_filled": -5.43, "lowest_empty": -2.73}}, "dipole_e_Å": -0.06}, {"state": "the arriving gas", "is": "a molecule of SiHCl₃", "lengths_Å": {"Si111–H115": 1.47}, "stiff_vibrations_per_cm": [2303], "bonded_neighbours_Å": {"Si111": "H115 1.47, Cl114 2.03, Cl112 2.03, Cl113 2.03", "H115": "Si111 1.47"}, "bader_charges_e": {"Si111": 2.97, "H115": -0.66}, "homo_lumo_gap_eV": {"r²SCAN+rVV10": 7.45, "HSE06-D3(BJ)": 8.21}}, {"state": "the adsorbed complex", "is": "a minimum off the path, the lowest that was found with the gas whole, which may lie at another site", "energy_eV": -0.51, "lengths_Å": {"Si111–H115": 1.46, "Cl114–Si9": 2.91, "Cl114–H103": 2.72}, "stiff_vibrations_per_cm": [2114, 2185, 2314, 3055], "bonded_neighbours_Å": {"Si9": "C8 1.74, C11 1.83, C23 1.83", "H103": "C7 1.10", "Si111": "H115 1.46, Cl113 2.03, Cl112 2.03, Cl114 2.08", "Cl114": "Si111 2.08", "H115": "Si111 1.46"}, "bader_charges_e": {"Si9": 2.75, "H103": 0.02, "Si111": 2.94, "Cl114": -0.76, "H115": -0.63, "sum over the atoms from the gas": 0.01}, "gap_eV": {"r²SCAN+rVV10": 2.33, "HSE06-D3(BJ)": 2.98}, "dipole_e_Å": 0.04}, {"state": "the surface after the step", "is": "a minimum", "energy_eV": -2.94, "lengths_Å": {"Si111–Si9": 2.44, "H115–C8": 1.1, "Si111–H115": 3.19}, "stiff_vibrations_per_cm": [2155, 2163, 3038, 3046], "bonded_neighbours_Å": {"C8": "H115 1.10, Si9 1.86, Si6 1.87, Si26 1.87", "Si9": "C8 1.86, C11 1.87, C23 1.89, Si111 2.44", "Si111": "Cl113 2.06, Cl112 2.06, Cl114 2.06, Si9 2.44", "H115": "C8 1.10"}, "bader_charges_e": {"C8": -2.21, "Si9": 2.46, "Si111": 1.92, "H115": 0.05, "sum over the atoms from the gas": -0.33}, "gap_eV": {"r²SCAN+rVV10": 3.81, "HSE06-D3(BJ)": 4.42}, "band_edges_from_the_vacuum_eV": {"r²SCAN+rVV10": {"highest_filled": -6.14, "lowest_empty": -2.33}, "HSE06-D3(BJ)": {"highest_filled": -6.55, "lowest_empty": -2.13}}, "dipole_e_Å": -0.32}]}, "structures": {"about": "Positions in Å of the reacting groups and the atoms that hold them, with the vacuum along +z. The slab is periodic in its plane, so two bonded atoms may be printed a cell apart. The minima and saddles are r²SCAN+rVV10's.", "the surface before the step": "Si6 6.22 2.56 13.34; C8 6.20 4.38 13.32; Si9 4.65 5.11 13.07; C11 4.46 6.91 13.30; C23 3.52 4.39 11.82; Si26 7.11 5.04 11.86", "the surface after the step": "Si6 6.22 2.52 13.32; C8 6.21 4.39 13.30; Si9 4.47 5.07 13.38; C11 4.46 6.94 13.31; C23 3.55 4.40 11.87; Si26 7.11 5.04 11.80; Si111 3.97 4.74 15.74; Cl112 2.54 3.42 16.44; Cl113 3.48 6.54 16.61; Cl114 5.72 4.19 16.67; H115 6.75 4.72 14.20"}, "run_times": ["relaxations with the learned potential PET-MAD and D3(BJ) (110 atoms): 23 s on 8 vCPUs (AMD EPYC).", "search for the step's paths with the learned potential PET-MAD and D3(BJ), 2 runs (115 atoms): 5,744 to 8,502 s each on 16 vCPUs (AMD EPYC).", "r²SCAN+rVV10 relaxation in our DFT code, with the learned potential PET-MAD choosing the steps, 4 runs (110 to 115 atoms): 40 to 113 s each on 16 vCPUs (AMD EPYC, Intel Xeon).", "r²SCAN+rVV10 single point in our DFT code, with a search for lower electronic states, 4 runs (110 to 115 atoms): 61 to 122 s each on 16 vCPUs (AMD EPYC, AMD EPYC 9755).", "r²SCAN+rVV10 relaxation of a molecule in our DFT code, with the learned potential PET-MAD choosing the steps (5 atoms): 15 s on 8 vCPUs (AMD EPYC).", "r²SCAN+rVV10 single point of a molecule in our DFT code, with a search for lower electronic states (5 atoms): 18 s on 8 vCPUs (AMD EPYC).", "r²SCAN+rVV10 search for saddles and their ends in our DFT code, with the learned potential PET-MAD choosing the steps, 2 runs (115 atoms): 596 to 1,984 s each on 16 vCPUs (AMD EPYC, Intel Xeon).", "search for the lowest product with the learned potential PET-MAD and D3(BJ) (115 atoms): 448 s on 16 vCPUs (AMD EPYC).", "rev-vdW-DF2 single point of a molecule in our DFT code, with a search for lower electronic states (5 atoms): 12 s on 8 vCPUs (AMD EPYC).", "RPBE single point of a molecule in our DFT code, with a search for lower electronic states (5 atoms): 7 s on 8 vCPUs (AMD EPYC).", "HSE06-D3(BJ) single point of a molecule in our DFT code, with a search for lower electronic states (5 atoms): 16 s on 8 vCPUs (AMD EPYC).", "ωB97M-V single point of a molecule in our DFT code, with a search for lower electronic states (5 atoms): 86 s on 8 vCPUs (AMD EPYC).", "rev-vdW-DF2 single point in our DFT code, with a search for lower electronic states, 4 runs (110 to 115 atoms): 36 to 113 s each on 16 vCPUs (AMD EPYC, Intel Xeon).", "RPBE single point in our DFT code, with a search for lower electronic states, 4 runs (110 to 115 atoms): 43 to 109 s each on 16 vCPUs (AMD EPYC, Intel Xeon).", "HSE06-D3(BJ) single point in our DFT code, with a search for lower electronic states, 4 runs (110 to 115 atoms): 222 to 925 s each on 16 vCPUs (AMD EPYC, Intel Xeon).", "ωB97M-V single point in our DFT code, with a search for lower electronic states, 4 runs (110 to 115 atoms): 1,570 to 5,287 s each on 16 vCPUs (AMD EPYC, AMD EPYC 9755, Intel Xeon).", "r²SCAN+rVV10 force constants by finite differences in our DFT code, 4 runs (110 to 115 atoms): 602 to 1,327 s each on 16 vCPUs (AMD EPYC, AMD EPYC 9755, Intel Xeon).", "r²SCAN+rVV10 force constants by finite differences in our DFT code (5 atoms): 65 s on 8 vCPUs (AMD EPYC)."]}